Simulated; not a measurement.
{"formula": "C7H9ClN4O", "space_group": "P-1", "property": "band gap", "method": {"name": "HSE06, without phonons or spin–orbit coupling, but for the values that name the coupling", "program": "dft", "known_error": "In our tests on crystals of molecules or rare-gas atoms, HSE06's gap was 2 to 4.6 eV narrower than our G₀W₀'s and 3.8 narrower than one measured band gap, though 0.3 above one edge of absorption."}, "notes": ["Coordinates of k are in the reciprocal axes of the conventional cell."], "values": {"band_gap_eV": 4.2, "gap_type": "indirect", "valence_top_at": "zone-boundary point k = (0, 0.5, −0.5)", "conduction_bottom_at": "zone-boundary point k = (0.5, −0.5, 0)", "least_direct_gap_eV": 4.27, "least_direct_gap_at": "zone-boundary point k = (0.5, −0.5, 0)", "band_gap_with_spin_orbit_eV": 4.2}, "structure": {"cell": {"a": 4.674, "b": 8.167, "c": 11.425, "alpha": 104.48, "beta": 94.71, "gamma": 103.41}, "sites": [["C", "2i", 0.0389, 0.159, 0.2895], ["C", "2i", 0.0998, 0.013, 0.3356], ["C", "2i", 0.1189, 0.1784, 0.1765], ["C", "2i", 0.0984, 0.5978, 0.8154], ["C", "2i", 0.1059, 0.7249, 0.6516], ["C", "2i", 0.192, 0.471, 0.8723], ["C", "2i", 0.3779, 0.9516, 0.1595], ["H", "2i", -0.0014, 0.3865, 0.8941], ["H", "2i", 0.1082, 0.0876, 0.6727], ["H", "2i", 0.178, 0.7219, 0.5632], ["H", "2i", 0.196, 0.0633, 0.4323], ["H", "2i", 0.286, 0.5172, 0.6614], ["H", "2i", 0.3382, 0.0926, 0.033], ["H", "2i", 0.3338, 0.545, 0.959], ["H", "2i", 0.312, 0.3921, 0.8145], ["H", "2i", 0.3793, 0.8413, 0.2989], ["O", "2i", 0.4633, 0.131, 0.8988], ["N", "2i", 0.0507, 0.2975, 0.1254], ["N", "2i", 0.1755, 0.6069, 0.7057], ["N", "2i", 0.2742, 0.0734, 0.1142], ["N", "2i", 0.3082, 0.9348, 0.2676], ["Cl", "2i", 0.4896, 0.6685, 0.4006]], "relaxed_in": "r²SCAN+rVV10", "starting_structure": "a measured one from the Crystallography Open Database"}, "ground_state": {"method": "r²SCAN+rVV10", "program": "dft", "energy_above_hull_meV_per_atom": 141, "band_gap_eV": 3.29, "magnetic_order": "none"}, "notes_on_the_results": {"notes": ["Spin–orbit coupling doesn't change the gap in r²SCAN on this structure, and so is taken not to change HSE06's.", "The remaining notes are on the crystal's structure and ground state.", "Its volume ends 7% smaller than in the measured structure from which it began. The calculation leaves out thermal and zero-point expansion."]}, "run_times": {"this_property": ["HSE06 single point with band energies (44 atoms, 16 k-points, bands at 5 k-points): 19 s on 16 vCPUs (AMD EPYC).", "r²SCAN single point, 2 runs (44 atoms): 6 s (30 k-points) and 17 s (120 k-points) on 16 vCPUs (AMD EPYC).", "r²SCAN single point with band energies, 2 runs (44 atoms, 30 k-points): 10 s (bands at 45 k-points) and 17 s (bands at 125 k-points) on 16 vCPUs (AMD EPYC).", "r²SCAN+SOC single point with band energies (44 atoms, 30 k-points, with a search for the band edges over many further k-points): 21 s on 16 vCPUs (AMD EPYC).", "Together these used 24 vCPU-minutes.", "Of these, the runs added for a study of the band edges with spin–orbit coupling (methods run: r²SCAN, r²SCAN+SOC) used 19 vCPU-minutes.", "A calculation may also rest on runs that weren't added for it."]}}